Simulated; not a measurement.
{"formula": "FrCo3O6", "space_group": "C2/m", "property": "magnetic ordering temperature, exchange couplings and magnons", "method": {"name": "r²SCAN+U (U = 2.3 eV on Co) fit to collinear orders' energies, with a classical Monte Carlo", "program": "The DFT code and UppASD 6.0.2", "known_error": "On oxides and fluorides with a U it was mostly too low, and came within a quarter of the measured ordering temperature for 7 of 9 in our first test but only 1 of 11 in a second, where it gave 0.1 to 2 times the measured one, and it was far too high for a ferromagnetic iodide."}, "notes": ["These values belong to the calculated collinear order, which may well not be the real one, and another order would have others.", "The couplings are from the energies of collinear orders, with the relaxed crystal held. 16 runs were made, in cells of up to 20 atoms. The k-meshes have 32 to 63 points.", "The model leaves out anisotropy, which can hold a collinear order against a small gain.", "The Curie–Weiss temperature is much rougher than an ordering temperature, and can have the wrong sign where couplings compete.", "A coupling's neighbours are the number of such pairs that an atom of its first site has, on average.", "With the same couplings, quantum spins S would have mean-field and Curie–Weiss temperatures (S + 1)/S times as large as these classical ones.", "With a U the couplings and magnons may still be too strong. Classical spins order too low, which can hide that in the temperature.", "An element's sites are numbered as they come in the structure.", "The values leave out spin–orbit coupling.", "The remaining notes are on the crystal's structure and ground state.", "Nearly all the compounds of Fr from which the hull is built are copies of like elements' compounds, so a missing competing phase is likelier than usual.", "In our tests on oxides, the gap in r²SCAN with a U missed measured ones by 0.5 eV on average, and was about as often too wide as too narrow.", "r²SCAN+U can choose the wrong magnetic order, or give one to a crystal that really has none."], "caution": "Some of these results are doubtful; see the notes after them.", "values": {"neel_temperature_K": null, "mean_field_temperature_K": null, "curie_weiss_temperature_K": -91, "model_keeps_the_order": false, "magnon_bandwidth_meV": null, "mean_spins_with_what_they_induce_μB": {"Co2": 1.0}, "chief_couplings": [{"pair": "Co2–Co2", "distance_Å": 2.81, "neighbours": 2, "spins": "opposed", "J_meV": -8.2}, {"pair": "Co2–Co2", "distance_Å": 2.81, "neighbours": 1, "spins": "parallel", "J_meV": -7.3}, {"pair": "Co2–Co2", "distance_Å": 4.87, "neighbours": 6, "spins": "67% opposed", "J_meV": -0.8}, {"pair": "Co2–Co2", "distance_Å": 5.62, "neighbours": 1, "spins": "parallel", "J_meV": 4.8}]}, "structure": {"cell": {"a": 4.877, "b": 8.432, "c": 7.429, "beta": 104.34}, "sites": [["Fr", "2a", 0, 0, 0], ["Co", "2d", 0, 0.5, 0.5], ["Co", "4h", 0, 0.1667, 0.5], ["O", "4i", 0.2143, 0, 0.6331], ["O", "8j", 0.2176, 0.3311, 0.6322]], "relaxed_in": "r²SCAN+U (U = 2.3 eV on Co)", "starting_structure": "a guess, made by putting other elements into another crystal's structure, with its cell estimated from like compounds, by learned potentials and a fit to DFT's volumes"}, "ground_state": {"method": "r²SCAN+U", "program": "dft", "energy_above_hull_meV_per_atom": 0, "magnetic_order": "antiferromagnetic"}, "notes_on_the_results": {"notes": ["They are fitted to E = −Σ J e·e over pairs of unit vectors, so a positive J favours parallel spins. There are 7 couplings, out to 7.4 Å, which take in those of longer bonds. Of the couplings, 2 are too small to tell from none, and taken as none. The fit has no separate term for 3 bonds within that reach, the shortest at 5.63 Å, so their couplings are either missing or taken in by others. The fit misses the energies by 0.01 meV per spin, where those energies span 20 meV per spin.", "All of one atom's couplings add up to: Co2 +15.6 meV. In such a sum each counts as positive where it favours this order. In the model, parallel spins lie 20 meV per spin above this order, with the structure held.", "Cooled in UppASD, the model ends in a spiral or canted state, 1.7 meV per spin below this order. That gain is 18.0% of the cooled state's energy. In that state the Co2–Co2 pairs at 2.81 Å that are parallel in this order have a mean cosine of −0.45, and the Co2–Co2 pairs at 2.81 Å that are opposed in this order have a mean cosine of −0.80.", "In a classical Monte Carlo (UppASD) the cooled state orders at 17 K, against 73 K in mean field. Since that state isn't the collinear order that was calculated, neither of its temperatures is given as a value. In one direction its order has next to no stiffness, since its layers or chains are hardly coupled or since couplings cancel, and a lone layer or chain of such spins never quite orders. So the Monte Carlo's figure is only an estimate: the temperature at which the order spreads across the finite sample that was simulated, or across one of its layers. Whether and where the real crystal orders would depend on its anisotropy and on quantum fluctuations, which are left out."]}, "run_times": {"this_property": ["r²SCAN+U single point, 11 runs (spin-polarised): from 55 s (10 atoms, 63 k-points) to 2.5 min (20 atoms, 36 k-points) on 4 vCPUs (Intel Xeon), summing to 21 min.", "r²SCAN+U single point, 5 runs (20 atoms, 36 k-points, spin-polarised): 49 to 63 s each on 16 vCPUs (Intel Xeon), summing to 4.5 min.", "UppASD, classical Heisenberg Monte Carlo temperature scan with the model's ground state (4 spins and 20 couplings per cell, supercells of some thousands of spins): 74 s on 16 vCPUs (AMD EPYC).", "Together these used 3.0 vCPU-hours."]}}